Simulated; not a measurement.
{"formula": "Cs2Y2Te3Se", "space_group": "P3m1", "property": "relaxed structure and formation energy", "method": {"name": "r²SCAN+rVV10", "program": "dft"}, "notes": ["A learned potential took the relaxation's first steps, and DFT finished it. No distortion of lower symmetry was looked for, except any that an order of spins or orbitals brings, so the crystal may be unstable against one.", "The values with spin–orbit coupling rest on a further run, with no atom moved. All the others leave it out.", "The hull is built from a list of measured and predicted phases of these elements, in the same method. Most of those were relaxed by a learned potential and then loosely by DFT, which in a few left the potential's cell as it was.", "In our tests the cohesive energies of 22 transition metals missed by 0.4 eV per atom on average, and a compound carries its elements' errors in proportion.", "A label such as Cs1 counts that element's sites, in the structure's order.", "Our list of phases has no other structure of this formula, so none was compared.", "The gap in r²SCAN+rVV10 is typically 20 to 30% too narrow, by our tests.", "With spin–orbit coupling a gap in r²SCAN+rVV10 is usually too narrow, so it needn't be nearer the real one than the gap without."], "values": {"formation_energy_eV_per_atom": -1.756, "energy_above_hull_meV_per_atom": 11, "cohesive_energy_eV_per_atom": 4.31, "band_gap_eV": 1.48, "gap_is_direct": false, "least_direct_gap_eV": 2.23, "density_g_per_cm3": 5.09, "volume_Å3_per_atom": 36.93, "magnetic_order": "none", "formation_energy_with_spin_orbit_eV_per_atom": -1.75, "band_gap_with_spin_orbit_eV": 1.2, "least_direct_gap_with_spin_orbit_eV": 1.95, "dimensions_of_bonding": 3, "is_polar": true, "nearest_neighbours_Å": {"Y–Se": 2.94, "Y–Te": 3.08, "Cs–Se": 3.61, "Cs–Te": 3.74}, "neighbours": {"Cs1": "3 Se at 3.61 Å and 3 Te at 3.75 Å [CsSe₃Te₃ trigonal prism]", "Cs2": "6 Te (3 at 3.74 and 3 at 3.75 Å) [distorted CsTe₆ trigonal prism]", "Y1": "3 Se at 2.94 Å and 3 Te at 3.09 Å [YSe₃Te₃ octahedron, angles 85 to 98°]", "Y2": "6 Te (3 at 3.08 and 3 at 3.09 Å) [YTe₆ octahedron]", "Te1, Te2 and Te3": "3 Y at 3.08 to 3.09 Å and 3 Cs at 3.74 to 3.75 Å", "Se": "3 Y at 2.94 Å and 3 Cs at 3.61 Å"}, "lowest_mixture_of_other_formulas": [{"formula": "CsYTe2", "space_group": "P6_3/mmc", "share_of_atoms": 0.75, "formation_energy_eV_per_atom": -1.673, "structure_is_by_analogy": true}, {"formula": "CsYSe2", "space_group": "R-3m", "share_of_atoms": 0.25, "formation_energy_eV_per_atom": -2.045, "structure_is_by_analogy": true}], "energy_above_that_mixture_meV_per_atom": 11}, "structure": {"cell": {"a": 4.421, "c": 17.453}, "sites": [["Cs", "1a", 0, 0, 0], ["Cs", "1b", "1/3", "2/3", 0.487], ["Y", "1c", "2/3", "1/3", 0.2298], ["Y", "1c", "2/3", "1/3", 0.7436], ["Te", "1a", 0, 0, 0.33], ["Te", "1a", 0, 0, 0.6444], ["Te", "1b", "1/3", "2/3", 0.8429], ["Se", "1b", "1/3", "2/3", 0.1466]], "relaxed_in": "r²SCAN+rVV10", "before_relaxation": {"source": "a calculated one from the Open Quantum Materials Database", "space_group": "P3m1", "cell": {"a": 4.467, "c": 17.554}, "sites": [["Cs", "1a", 0, 0, 0], ["Cs", "1b", "1/3", "2/3", 0.4866], ["Y", "1c", "2/3", "1/3", 0.2311], ["Y", "1c", "2/3", "1/3", 0.7419], ["Te", "1a", 0, 0, 0.3312], ["Te", "1a", 0, 0, 0.6432], ["Te", "1b", "1/3", "2/3", 0.8412], ["Se", "1b", "1/3", "2/3", 0.1482]]}}, "notes_on_the_results": {"notes": ["Through its 3 Te and 3 Se, Y1 shares edges with 6 Y. Through its 6 Te, Y2 shares edges with 6 Y. That count leaves out Cs.", "The formation energy is relative to bcc Cs, hcp Y (ferromagnetic in r²SCAN+rVV10, unlike the real metal; the moments lower that metal by about 40 meV per Y atom), trigonal Te and trigonal Se.", "No moments survive from a start with parallel spins.", "The band gap is indirect, from Γ to M. The least direct gap lies at Γ."], "on_the_method": {"known_error": "On compounds with a large volume per atom in our tests, it missed measured formation enthalpies by 0.06 eV per atom and volumes by 1.7% on average. Its competing phases and elements may have used any of our builds. Put on one zero, their energies agreed within 0.13 meV per atom in nine of ten, but about one magnetic run in fifty ended in another state."}}, "run_times": {"relaxation_and_ground_state": ["The learned potential PET-MAD, first guess at the structure, which DFT may not use (8 atoms): 10 s on 4 vCPUs (Intel Xeon).", "r²SCAN+rVV10 single point, 2 runs (8 atoms, 36 k-points): 10 s and 28 s (spin-polarised) on 4 vCPUs (Intel Xeon).", "r²SCAN+rVV10 relaxation (8 atoms, 36 k-points, 6 steps): 39 s on 4 vCPUs (Intel Xeon).", "r²SCAN+rVV10 relaxation (8 atoms, 225 k-points, 4 steps): 15 s on 16 vCPUs (Intel Xeon).", "r²SCAN+rVV10 single point with band energies, 3 runs (8 atoms, 36 k-points): from 22 s (bands at 12 k-points) to 39 s (bands at 26 k-points) on 4 vCPUs (Intel Xeon), summing to 91 s.", "r²SCAN+rVV10+SOC single point with band energies, 2 runs (8 atoms, 36 k-points): 8 s (with a search for the band edges over many further k-points) and 13 s (bands at 10 k-points) on 16 vCPUs.", "Together these used 21 vCPU-minutes."]}}